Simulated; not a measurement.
{"formula": "RbTiO(PO4)", "space_group": "Pna2_1", "property": "the elastic constants, and the bulk, shear and Young's moduli, in a hybrid", "method": {"name": "small strains in a hybrid, starting from the crystal as relaxed in r²SCAN0", "program": "dft", "run_in": "r²SCAN0", "as_run": ["The DFT code strained the relaxed crystal in r²SCAN0. Its stresses are corrected for a coarse k-mesh by runs of r²SCAN."], "in_general": "The crystal is strained slightly along each independent direction, in the hybrid that relaxed it and its own magnetic order. Each cell's atoms are relaxed on a coarse k-mesh, and r²SCAN's change of stress on a fine one corrects for that, except in a magnetic or correlated insulator, or where a strain nearly closes r²SCAN's gap. The moduli are Hill's means at 0 K. The DFT code relaxes the crystal and each strained cell's atoms, and gives the stresses. Our own scripts combine them and fit the constants."}, "notes": ["The DFT code strained the relaxed crystal in r²SCAN0. Its stresses are corrected for a coarse k-mesh by runs of r²SCAN."], "structure": {"cell": {"a": 12.898, "b": 6.483, "c": 10.479}, "sites": [["Rb", "4a", 0.1063, 0.1918, 0], ["Rb", "4a", 0.1159, 0.7839, 0.2484], ["Ti", "4a", 0.1291, 0.4992, 0.5681], ["Ti", "4a", 0.2468, 0.763, 0.8177], ["P", "4a", 0.0004, 0.3354, 0.3128], ["P", "4a", 0.1801, 0.003, 0.5606], ["O", "4a", 0.0142, 0.4804, 0.4249], ["O", "4a", 0.0143, 0.5388, 0.69], ["O", "4a", 0.0949, 0.8029, 0.8341], ["O", "4a", 0.098, 0.2042, 0.2926], ["O", "4a", 0.1137, 0.1924, 0.5889], ["O", "4a", 0.1145, 0.8133, 0.5308], ["O", "4a", 0.2214, 0.4588, 0.4308], ["O", "4a", 0.2227, 0.5509, 0.6839], ["O", "4a", 0.249, 0.4593, 0.1746], ["O", "4a", 0.249, 0.5441, 0.9453]], "relaxed_in": "r²SCAN0", "starting_structure": "a measured one from the Crystallography Open Database"}, "values": {"bulk_modulus_in_GPa": 96, "shear_modulus_in_GPa": 60, "Young's_modulus_in_GPa": 148}, "notes_on_the_results": {"notes": ["Elastic constants in GPa (atoms relaxed under strains of about 1%, x along a and y in the plane of a and b): C₁₁ = 180, C₁₂ = 48.6, C₁₃ = 52.9, C₂₂ = 176, C₂₃ = 62.8, C₃₃ = 183, C₄₄ = 61.8, C₅₅ = 60.2, C₆₆ = 51.9.", "A polycrystal, by Hill's mean: bulk modulus 96.3 GPa, shear modulus 59.6 GPa, Young's modulus 148 GPa, Poisson's ratio 0.24.", "Held at the hybrid's lattice and not its own, and with its atoms relaxed, r²SCAN gives a bulk modulus of 97.6 GPa and a shear modulus of 57.7 GPa."]}, "run_times": {"this_calculation": ["r²SCAN relaxation in a fixed cell for the elastic constants, 7 runs (64 atoms, 24 k-points): from 83 s (7 steps) to 2.8 min (8 steps) on 16 vCPUs, summing to 13 min.", "r²SCAN0 relaxation in a fixed cell for the elastic constants, 6 runs (64 atoms, 2 k-points): from 33 s (6 steps) to 94 s (7 steps) on 16 vCPUs, summing to 5.0 min.", "r²SCAN single point for the elastic constants, 6 runs (64 atoms, 2 k-points): 25 to 28 s each on 4 vCPUs (AMD EPYC), summing to 2.6 min.", "r²SCAN single point for the elastic constants, 6 runs (64 atoms, 24 k-points): 21 to 49 s each on 16 vCPUs, summing to 2.9 min.", "Together these used 5.8 vCPU-hours."]}}